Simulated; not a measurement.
{"formula": "C27H20Br2O3", "space_group": "P1", "property": "relaxed structure and formation energy", "method": {"name": "r²SCAN+rVV10", "program": "dft", "known_error": "On molecular and organic crystals with hydrogen in our tests, none with a Hubbard U, it put 14 formation energies 0.1 eV per atom below their measured enthalpies, and made volumes 5% too small, on average. Its competing phases and elements may have used any of our builds. Put on one zero, their energies agreed within 0.13 meV per atom in nine of ten, but about one magnetic run in fifty ended in another state."}, "notes": ["The hull is built from a list of measured and predicted phases of these elements, in the same method. Most of those were relaxed by a learned potential and then loosely by DFT, which in a few left the potential's cell as it was.", "The formation energy leaves out zero-point energy, which matters with so much hydrogen.", "The cohesive energy is relative to free atoms, and not to free molecules.", "An organic compound can lie far above the hull and still keep, since its bonds change only over high barriers.", "The groups are judged by their atoms' distances, and leave out bonds to metals.", "A label such as C1 counts that element's sites, in the structure's order.", "The formation energy is relative to graphite, H₂ molecules, O₂ molecules and solid Br₂.", "Our list of phases has no other structure of this formula, so none was compared.", "In a crystal of molecules, the gap in r²SCAN+rVV10 was typically 35 to 45% narrower than by G₀W₀ in our tests."], "structure": {"cell": {"a": 8.077, "b": 8.312, "c": 8.962, "alpha": 95.34, "beta": 104.42, "gamma": 108.07}, "sites": [["C", "1a", 0, 0, 0], ["C", "1a", -0.0031, 0.6176, 0.8318], ["C", "1a", 0.0565, 0.5762, 0.1155], ["C", "1a", 0.0794, 0.6964, 0.7049], ["C", "1a", 0.1121, 0.9496, 0.2584], ["C", "1a", 0.1158, 0.9383, 0.1029], ["C", "1a", 0.1411, 0.6542, 0.9912], ["C", "1a", 0.1858, 0.8859, 0.7629], ["C", "1a", 0.1859, 0.4592, 0.3584], ["C", "1a", 0.1891, 0.5154, 0.2177], ["C", "1a", 0.239, 0.8553, 0.0511], ["C", "1a", 0.2968, 0.5814, 1.0018], ["C", "1a", 0.3178, 0.9363, 0.925], ["C", "1a", 0.3287, 0.408, 0.4327], ["C", "1a", 0.3301, 0.5196, 0.1523], ["C", "1a", 0.4702, 0.413, 0.3674], ["C", "1a", 0.4735, 0.4687, 0.2262], ["C", "1a", 0.5871, 0.2024, 0.7082], ["C", "1a", 0.6633, 0.0868, 0.6589], ["C", "1a", 0.6989, 0.3734, 0.7667], ["C", "1a", 0.8461, 0.1376, 0.667], ["C", "1a", 0.8747, 0.068, 0.2016], ["C", "1a", 0.8792, 0.0655, 0.0481], ["C", "1a", 0.8833, 0.4291, 0.775], ["C", "1a", 0.9367, 0.6633, 0.548], ["C", "1a", 0.9555, 0.3087, 0.7252], ["C", "1a", 0.9914, 0.0129, 0.3087], ["H", "1a", -0.0086, 0.0194, 0.4297], ["H", "1a", 0.0027, 1.0002, 0.88], ["H", "1a", 0.0982, 0.3472, 0.7298], ["H", "1a", 0.0744, 0.4541, 0.4065], ["H", "1a", 0.1825, 0.6393, 0.6932], ["H", "1a", 0.2045, 0.9072, 0.3425], ["H", "1a", 0.3312, 0.3628, 0.5426], ["H", "1a", 0.3537, 0.8733, 0.1544], ["H", "1a", 0.3724, 0.0764, 0.9585], ["H", "1a", 0.4303, 0.8919, 0.9165], ["H", "1a", 0.444, 0.1608, 0.7017], ["H", "1a", 0.5792, 0.373, 0.4303], ["H", "1a", 0.5842, 0.4742, 0.1763], ["H", "1a", 0.641, 0.4648, 0.8071], ["H", "1a", 0.7913, 0.1144, 0.9672], ["H", "1a", 0.8303, 0.7148, 0.5593], ["H", "1a", 0.8719, 0.5256, 0.5018], ["H", "1a", 0.9028, 0.6825, 0.8518], ["H", "1a", 0.9035, 0.0457, 0.6285], ["H", "1a", 0.997, 0.7233, 0.4621], ["O", "1a", 0.1689, 0.993, 0.6814], ["O", "1a", 0.3799, 0.5786, 0.9064], ["O", "1a", 0.9069, 0.5664, 0.1254], ["Br", "1a", 0.5164, 0.8512, 0.5778], ["Br", "1a", 0.7075, 0.1555, 0.2666]], "relaxed_in": "r²SCAN+rVV10", "before_relaxation": {"source": "a measured one from the Crystallography Open Database", "space_group": "P1", "cell": {"a": 8.116, "b": 8.637, "c": 9.19, "alpha": 95.53, "beta": 104.29, "gamma": 108.67}, "sites": [["C", "1a", 0, 0, 0], ["C", "1a", 0.0011, 0.6271, 0.8283], ["C", "1a", 0.0613, 0.589, 0.1059], ["C", "1a", 0.0827, 0.7074, 0.7063], ["C", "1a", 0.1121, 0.9533, 0.2477], ["C", "1a", 0.1157, 0.9396, 0.0972], ["C", "1a", 0.1457, 0.6667, 0.9866], ["C", "1a", 0.1873, 0.8913, 0.7632], ["C", "1a", 0.1904, 0.4723, 0.3405], ["C", "1a", 0.1942, 0.5297, 0.2046], ["C", "1a", 0.2386, 0.8626, 0.0442], ["C", "1a", 0.3019, 0.5986, 0.9975], ["C", "1a", 0.3168, 0.9421, 0.9224], ["C", "1a", 0.3279, 0.419, 0.4084], ["C", "1a", 0.3313, 0.5355, 0.1412], ["C", "1a", 0.466, 0.4237, 0.3435], ["C", "1a", 0.4731, 0.4809, 0.2087], ["C", "1a", 0.5999, 0.2158, 0.7036], ["C", "1a", 0.6803, 0.1088, 0.6588], ["C", "1a", 0.7071, 0.3815, 0.7619], ["C", "1a", 0.862, 0.1652, 0.6698], ["C", "1a", 0.8814, 0.0702, 0.1972], ["C", "1a", 0.8832, 0.0649, 0.0489], ["C", "1a", 0.8923, 0.443, 0.7731], ["C", "1a", 0.9368, 0.6726, 0.5538], ["C", "1a", 0.9651, 0.3293, 0.7255], ["C", "1a", 0.9988, 0.0165, 0.2993], ["H", "1a", 0, 0.0237, 0.4012], ["H", "1a", 0.0012, 0.9965, 0.8988], ["H", "1a", 0.088, 0.3661, 0.7316], ["H", "1a", 0.0978, 0.4701, 0.384], ["H", "1a", 0.1694, 0.6557, 0.6891], ["H", "1a", 0.1905, 0.9177, 0.3167], ["H", "1a", 0.3283, 0.3793, 0.4989], ["H", "1a", 0.3426, 0.8812, 0.1338], ["H", "1a", 0.3576, 0.0622, 0.9525], ["H", "1a", 0.4227, 0.9137, 0.9206], ["H", "1a", 0.4763, 0.1776, 0.6948], ["H", "1a", 0.5573, 0.387, 0.3923], ["H", "1a", 0.5658, 0.4831, 0.1654], ["H", "1a", 0.6543, 0.454, 0.7946], ["H", "1a", 0.8071, 0.1043, 0.9817], ["H", "1a", 0.8519, 0.7252, 0.5659], ["H", "1a", 0.8738, 0.5547, 0.5209], ["H", "1a", 0.9142, 0.6795, 0.843], ["H", "1a", 0.9148, 0.0917, 0.6394], ["H", "1a", 0.993, 0.7162, 0.4786], ["O", "1a", 0.171, 0.9935, 0.6839], ["O", "1a", 0.3863, 0.6015, 0.9062], ["O", "1a", 0.913, 0.5776, 0.1173], ["Br", "1a", 0.5366, 0.8801, 0.5789], ["Br", "1a", 0.7191, 0.1572, 0.2639]]}}, "values": {"formation_energy_eV_per_atom": -0.087, "energy_above_hull_meV_per_atom": 210, "cohesive_energy_eV_per_atom": 5.21, "band_gap_eV": 2.8, "gap_is_direct": true, "least_direct_gap_eV": 2.8, "density_g_per_cm3": 1.68, "volume_Å3_per_atom": 10.47, "magnetic_order": "none", "covalent_groups_of_non_metals_per_formula_unit": {"C27H20Br2O3": 1}, "dimensions_of_bonding": 0, "is_polar": true, "nearest_neighbours_Å": {"C–H": 1.08, "C–O": 1.21, "C–C": 1.38, "C–Br": 1.9}, "neighbours": {"C1, C5, C9, C14, C16, C17, C18, C20, C21, C23, C26 and C27": "1 H at 1.08 to 1.09 Å and 2 C at 1.38 to 1.40 Å (C–C–C 117 to 122°)", "C2, C4 and C11": "1 H at 1.09 to 1.10 Å and 3 C at 1.51 to 1.58 Å", "C3, C8 and C12": "1 O at 1.21 to 1.22 Å and 2 C at 1.48 to 1.54 Å", "C6, C10, C15 and C24": "3 C at 1.39 to 1.51 Å", "C7": "4 C (3 at 1.54 and 1 at 1.58 Å)", "C13": "2 H at 1.09 and 1.10 Å (108° apart) and 2 C at 1.50 and 1.54 Å (C–C–C 115°)", "C19 and C22": "2 C at 1.38 to 1.39 Å (122° apart) and 1 Br at 1.90 to 1.91 Å", "C25": "3 H at 1.09 Å and 1 C at 1.52 Å", "H1, H2, H3, H4, H5, H6, H7, H8, H9, H10, H11, H12, H13, H14, H15, H16, H17, H18, H19 and H20": "1 C at 1.08 to 1.10 Å", "O1, O2 and O3": "1 C at 1.21 to 1.22 Å", "Br1 and Br2": "1 C at 1.90 to 1.91 Å"}, "lowest_mixture_of_other_formulas": [{"formula": "C", "share_of_atoms": 0.462}, {"formula": "CH4", "space_group": "I-43m", "share_of_atoms": 0.288, "formation_energy_eV_per_atom": -0.258, "structure_is_from": "the Materials Project"}, {"formula": "(H3O)Br", "space_group": "R3m", "share_of_atoms": 0.144, "formation_energy_eV_per_atom": -0.827, "structure_is_from": "the Materials Project"}, {"formula": "(H3O)Br·2H2O", "space_group": "Cc", "share_of_atoms": 0.106, "formation_energy_eV_per_atom": -0.978, "structure_is_from": "the Materials Project"}], "energy_above_that_mixture_meV_per_atom": 210}, "measured": ["Measured at an unlisted temperature: a = 8.116 Å, b = 8.637 Å, c = 9.190 Å, α = 95.53°, β = 104.29° and γ = 108.67° (The Journal of organic chemistry, 2016; COD 4036605). The relaxed volume is 6.2% smaller. In the measured cell, the relaxed fractional coordinates put every atom but H within 0.17 Å of its measured place, and every H within 0.36 Å. A measured place of H is often rough, above all where it was found with X-rays, which hardly see H and put it too near the atom that it is bonded to."], "notes_on_the_results": {"notes": ["DFT reaches this structure both by itself and after a learned potential has taken the relaxation's first steps. No distortion of lower symmetry was looked for, except any that an order of spins or orbitals brings, so the crystal may be unstable against one.", "Its volume ends 6% smaller than in the measured structure from which it began. The calculation leaves out thermal and zero-point expansion.", "The strongest bonds, judged by their lengths, form separate C₂₇H₂₀O₃Br₂ groups, and the shortest contact between those is H–H at 2.09 Å. Between atoms other than H it is C–O at 3.17 Å.", "No moments survive from a start with parallel spins.", "The band gap is direct, at the zone-boundary point k = (0.5, 0, 0). The valence bands are as high at a point near k = (0.53, 0.06, −0.29), to within 0.01 eV. Here k is in the reciprocal axes of the conventional cell."]}, "run_times": {"relaxation_and_ground_state": ["The learned potential PET-MAD, first guess at the structure, which DFT may not use (52 atoms): 30 s on 4 vCPUs (Intel Xeon).", "r²SCAN+rVV10 single point, 2 runs (52 atoms, 18 k-points, spin-polarised): 16 to 35 s each on 16 vCPUs.", "r²SCAN+rVV10 relaxation, 4 runs (52 atoms): from 24 s (12 k-points, 11 steps) to 71 s (18 k-points, 12 steps) on 16 vCPUs (Intel Xeon), summing to 3.1 min.", "r²SCAN+rVV10 single point with band energies, 2 runs (52 atoms, 18 k-points): 15 s (bands at 47 k-points) and 88 s (bands at 107 k-points) on 16 vCPUs.", "Together these used 92 vCPU-minutes."]}}